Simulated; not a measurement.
{"formula": "Ce2Mo2C3", "space_group": "C2/m", "property": "surface energy and work function", "of": {"face": "(3 1 -1)", "termination": "Mo, with Ce2C3 at 0.39 Å beneath it as cut"}, "method": {"name": "r²SCAN on a slab", "program": "dft", "known_error": "In our r²SCAN tests, work functions were 0.2 eV too low on average and up to 0.7 (37 faces of 16 crystals), and five elements' mean surface energies within 21% of measurement; compounds' are untested."}, "notes": ["The slab has no spin, so any moment that Ce would take up at the face is left out.", "The surface stress is rough: in our test on one face of a metal, it went from 0.8 to 1.9 N/m with the mesh and the thickness.", "The slab is bare and stoichiometric. A learned potential (PET-OMat) chose its cut and starting positions, from which r²SCAN relaxed it. A reconstruction may have been missed, and no other thickness was tried.", "The remaining notes are on the crystal's structure and ground state.", "r²SCAN leaves the 4f electron of trivalent Ce at the Fermi level, which can make an insulator a metal. A partly filled 4f shell has several states in r²SCAN, and a calculation can end in one that is up to 0.1 eV per atom above the lowest."], "caution": "The crystal's structure or ground state is in some doubt; see the notes after the results.", "structure": {"cell": {"a": 12.16, "b": 3.352, "c": 5.765, "beta": 115.28}, "sites": [["Ce", "4i", 0.3964, 0, 0.196], ["Mo", "4i", 0.1592, 0, 0.3244], ["C", "2a", 0, 0, 0], ["C", "4i", 0.2524, 0, 0.7387]], "relaxed_in": "r²SCAN", "starting_structure": "a calculated one from the Materials Project", "slab": {"atoms": 35, "thickness_A": 12.7, "surface_cell": {"a": 6.56, "b": 6.67, "gamma": 106.8}}}, "values": {"surface_energy_J_per_m2": 1.55, "work_function_eV": 3.12, "tensile_surface_stress_averaged_over_directions_N_per_m": 1.5, "outer_atoms_move_out_from_slab_middle_A": {"Mo": -0.24}}, "ground_state": {"method": "r²SCAN", "program": "dft", "energy_above_hull_meV_per_atom": 0, "magnetic_order": "none"}, "notes_on_the_results": {"notes": ["The cut breaks 19.1 Ce–Mo (3.25 to 3.54 Å), 9.5 Ce–C (2.61 to 2.62 Å), 7.2 Ce–Ce (3.35 to 3.70 Å), 7.2 Mo–Mo (2.82 to 3.35 Å) and 4.8 Mo–C (2.10 Å) bonds per nm², for the two new faces together.", "The remaining notes are on the crystal's structure and ground state.", "Learned potentials relaxed some other structures of this formula and put them higher, and DFT didn't calculate them, so one may still be lower."]}, "run_times": {"this_property": ["The learned potential PET-OMat, first guess at the structure, which DFT may not use (7 atoms): 7 s on 4 vCPUs (Intel Xeon).", "The learned potential PET-OMat, screening and relaxations of candidate slabs, 3 runs (at most 112 atoms): from 36 s (1 face) to 3.3 min (14 faces) on 16 vCPUs (AMD EPYC), summing to 4.8 min.", "r²SCAN relaxation in a fixed cell, 4 runs (cell with vacuum): from 26 s (21 atoms, 77 k-points, 6 steps) to 2.5 min (21 atoms, 66 k-points, 7 steps) on 16 vCPUs, summing to 7.5 min.", "r²SCAN single point, 8 runs: from 27 s (7 atoms, 2,040 k-points) to 2.0 min (42 atoms, 85 k-points, cell with vacuum) on 16 vCPUs (Intel Xeon), summing to 8.1 min.", "Together these used 5.4 vCPU-hours.", "These runs were for 4 cuts of its faces together."]}}